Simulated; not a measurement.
{"formula": "Fr2YbCl4", "space_group": "I4/mmm", "property": "Bader charges", "method": {"name": "r²SCAN+rVV10, with Bader's analysis of the density", "program": "our DFT code", "known_error": "In our tests on over 100 crystals, our DFT code's and VASP's mean charges of an element differed by 0.01 e in the median, and by about 0.3 e at most, in perchlorates, where our DFT code's match a calculation with all the electrons."}, "notes": ["A Bader charge is not an oxidation state: in a salt it's usually smaller, and in an alloy it also counts how the atoms share the space.", "Our own script averages the atoms' charges, and gives any maximum of the density on a bond between two like atoms of a non-metal or metalloid to those atoms.", "The values leave out spin–orbit coupling.", "The remaining notes are on the crystal's structure and ground state.", "Nearly all the compounds of Fr from which the hull is built are copies of like elements' compounds, so a missing competing phase is likelier than usual.", "r²SCAN binds trivalent Yb too weakly, by about 0.6 eV for each Yb atom beyond its usual error, and divalent YbCl₂ by 0.4, in our tests against measurement.", "r²SCAN puts ytterbium's filled 4f states too high, so the real gap may be much wider than r²SCAN's.", "With spin–orbit coupling a gap in r²SCAN+rVV10 is usually too narrow, so it needn't be nearer the real one than the gap without."], "values": {"mean_charges_e": {"Fr": 0.88, "Yb": 1.59, "Cl": -0.84}, "mean_basin_volumes_Å3": {"Fr": 43.7, "Yb": 15.6, "Cl": 34.3}}, "structure": {"cell": {"a": 5.35, "c": 17.465}, "sites": [["Fr", "4e", 0, 0, 0.3559], ["Yb", "2a", 0, 0, 0], ["Cl", "4c", 0, 0.5, 0], ["Cl", "4e", 0, 0, 0.1557]], "relaxed_in": "r²SCAN+rVV10", "starting_structure": "a guess, made by putting other elements into another crystal's structure, with its cell estimated from like compounds, by learned potentials and a fit to DFT's volumes"}, "ground_state": {"method": "r²SCAN+rVV10", "program": "our DFT code", "energy_above_hull_meV_per_atom": 7, "magnetic_order": "none"}, "notes_on_the_results": {"notes": ["The basins leave out 4% of the cell, where the density is under 0.001 electrons per bohr³.", "The remaining notes are on the crystal's structure and ground state.", "Spin–orbit coupling takes the ground state's density of states at the Fermi level from 0.00 to 0.99 per eV per atom."]}, "run_times": {"this_property": ["Our DFT code, r²SCAN+rVV10 single point with Bader charges (7 atoms, 147 k-points): 67 s on 4 vCPUs (Intel Xeon)."]}}